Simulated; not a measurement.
{"formula": "Cu4Ag", "space_group": "Pmmn", "property": "electric field gradients and quadrupole couplings", "method": {"name": "r²SCAN", "program": "dft", "known_error": "In our tests on 74 crystals, 83 quadrupole couplings of various elements lay typically 10% from the measured ones, and within 25% four times in five, though small ones can be far off."}, "caution": "Some of these results are doubtful; see the notes after them.", "values": {"sites": null}, "structure": {"origin_choice": 2, "cell": {"a": 2.706, "b": 3.312, "c": 14.164}, "sites": [["Cu", "2a", 0.25, 0.25, 0.0455], ["Cu", "2a", 0.25, 0.25, 0.2281], ["Cu", "2a", 0.25, 0.25, 0.6827], ["Cu", "2a", 0.25, 0.25, 0.8635], ["Ag", "2a", 0.25, 0.25, 0.4315]], "relaxed_in": "r²SCAN", "starting_structure": "a calculated one from the Open Quantum Materials Database"}, "ground_state": {"method": "r²SCAN", "program": "dft", "energy_above_hull_meV_per_atom": 54, "magnetic_order": "none"}, "notes_on_the_results": {"notes": ["The gradients are for atoms at rest. Vzz is the tensor's principal value of largest size, in 10²¹ V/m², and η its asymmetry. C_Q is the size of eQVzz/h, for ⁶³Cu, which has spin 3/2 and Q = −220 mb (Stone, IAEA, INDC(NDS)-0833, 2021). A site's number counts its element's sites in the structure's order. None is given as a value, since a gradient at Cu didn't settle.", "The gradient at Cu1 didn't settle, since its Vzz of about −0.05 changes by 0.07 on a coarser mesh of k-points.", "At Cu2, Vzz = +0.32 along c (towards a neighbouring Cu) and η = 0.81, so ⁶³Cu has C_Q = 1.71 MHz and its NQR line at 0.946 MHz. A coarser mesh of k-points changes it by 10%.", "The gradient at Cu3 didn't settle, since its Vzz of about −0.06 changes by 0.04 on a coarser mesh of k-points.", "At Cu4, Vzz = −0.29 along c (towards a neighbouring Cu) and η = 0.03, so ⁶³Cu has C_Q = 1.54 MHz and its NQR line at 0.768 MHz. A coarser mesh of k-points changes it by 18%.", "By Löwdin's projections, Cu2's d orbitals hold 9.81 electrons, and dxy + dx²−y² − (dxz + dyz)/2 − dz² is 0.00, with z along the axis of Vzz; Cu4's d orbitals hold 9.80 electrons, and dxy + dx²−y² − (dxz + dyz)/2 − dz² is 0.00, with z along the axis of Vzz. These counts move charge from anions to cations, so they compare only between sites with like neighbours, and to about 0.03 electron. A positive imbalance makes Vzz more positive, but uneven p orbitals, which aren't counted, often outweigh it.", "Vzz at other sites: Ag +1.89.", "At another element's site that isn't called unsure, a coarser mesh of k-points may change the gradient by up to a quarter, or by 0.04 × 10²¹ V/m² where it is small."]}, "run_times": {"this_property": ["r²SCAN single point with electric field gradients, 2 runs (10 atoms): 34 s (1,428 k-points) and 52 s (3,024 k-points) on 16 vCPUs (Intel Xeon).", "r²SCAN single point (10 atoms, 702 k-points): 32 s on 4 vCPUs (AMD EPYC).", "Together these used 25 vCPU-minutes."]}}